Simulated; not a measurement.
{"formula": "RaNp(PO4)2", "space_group": "C2/c", "property": "magnetic ground state among collinear orders", "method": {"name": "r²SCAN", "program": "dft", "known_error": "On compounds of Ce, Yb and the actinides in our tests, it told rightly whether a magnet has a net moment or is an antiferromagnet in 29 of 41, and gave moments to 30 of 43 that have no magnetic order."}, "notes": ["The moments are spins alone, and a site's is that within a sphere whose radius is about 0.4 of its atom's shortest bond.", "The values with spin–orbit coupling rest on a further run, with no atom moved and the spins started along c. All the others leave it out. A small change in an actinide's spin doesn't show that the coupling matters little.", "Nearly all the compounds of Ra from which the hull is built are copies of like elements' compounds, so a missing competing phase is likelier than usual.", "A partly filled 5f shell has several states in r²SCAN, and a calculation can end in one that is up to 0.1 eV per atom above the lowest, with another gap and another ranking of the magnetic orders.", "The moments on neptunium are the spins alone, without the orbital moment, which opposes the spin and is usually as large or larger. The real moments on neptunium, and their order, may be quite different, or they may vanish.", "r²SCAN puts the filled 5f levels of neptunium too high and the empty ones too low, so the real gap may be much wider than r²SCAN's, as it was by 1.5 to 2 eV in our tests of three dioxides.", "With spin–orbit coupling a gap in r²SCAN is usually too narrow, so it needn't be nearer the real one than the gap without."], "caution": "Some of these results are doubtful; see the notes after them.", "values": {"magnetic_order": "antiferromagnetic", "kind_of_order_is_decided_in_this_method": false, "net_moment_μB_per_formula_unit": 0.0, "site_moments_μB": {"Np": [2.67, -2.67]}, "with_spin_orbit": {"sizes_of_spin_moments_μB": {"Np": 2.54}}, "without_it_on_the_same_k_points": {"sizes_of_spin_moments_μB": {"Np": 2.67}}, "list_of_orders": [{"order": "the ground state's order (spins opposed in all of the Np–Np pairs at 5.16 Å, none at 5.41 Å and none at 7.04 Å)", "energy_meV_per_magnetic_atom": -0.3}, {"order": "spins opposed in all of the Np–Np pairs at 5.16 Å, none at 5.41 Å and all at 7.04 Å", "energy_meV_per_magnetic_atom": -0.3}, {"order": "spins opposed in half of the Np–Np pairs at 5.16 Å, none at 5.41 Å and none at 7.04 Å", "energy_meV_per_magnetic_atom": -0.1}, {"order": "spins opposed in half of the Np–Np pairs at 5.16 Å, none at 5.41 Å and all at 7.04 Å", "energy_meV_per_magnetic_atom": -0.1}, {"order": "parallel spins", "energy_meV_per_magnetic_atom": 0}]}, "structure": {"cell": {"a": 13.002, "b": 5.407, "c": 9.497, "beta": 102.95}, "sites": [["Ra", "4c", 0.25, 0.25, 0], ["Np", "4e", 0, 0.187, 0.25], ["P", "8f", 0.0855, 0.2599, 0.6123], ["O", "8f", 0.0304, 0.184, 0.9088], ["O", "8f", 0.1071, 0.487, 0.1877], ["O", "8f", 0.1184, 0.28, 0.466], ["O", "8f", 0.1478, 0.0501, 0.7047]], "relaxed_in": "r²SCAN", "starting_structure": "a guess, made by putting other elements into another crystal's structure, with its cell estimated from like compounds, by learned potentials and a fit to DFT's volumes"}, "ground_state": {"method": "r²SCAN", "program": "dft", "energy_above_hull_meV_per_atom": 0}, "notes_on_the_results": {"notes": ["By their coarse meshes of k-points, the list's energies can be several meV off.", "The lowest orders that were compared lie within 1 meV per magnetic atom of each other, so in this method the crystal would order only below about 10 K, if at all, unless other pairs of spins couple more strongly.", "The magnetic order is undecided, since the lowest states are too close to rank with confidence. One of them has a net moment of 3.0 μB per formula unit, and the values are for another. Spins are opposed in all of the Np–Np pairs at 5.16 Å and in none at 5.41 Å. The spins form alternating (001) layers, 4.6 Å apart.", "This is the lowest state found from 11 collinear starts. The list's distances and energies, per Np, are from rougher runs with fewer k-points, on the structure relaxed from parallel spins. With the full k-points, and relaxed only where that promised a gain, this state lies 0.3 meV per Np below parallel spins. Relaxing this order promised next to no gain, so its structure is the one to which the parallel start relaxed. The gap depends on the order: in r²SCAN and on the same k-points, another state, with a net moment of 3.0 μB per formula unit, has a gap that is 0.11 eV narrower. The list leaves out further states, from 0.0 up."]}}